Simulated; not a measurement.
{"formula": "CaMg5Sn6", "space_group": "C2/m", "property": "Mössbauer parameters", "of": {"nucleus": "119Sn"}, "method": {"name": "r²SCAN", "program": "dft", "known_error": "In our tests its isomer shifts missed 27 measured ones by 0.12 mm/s on average, and its splittings were typically a quarter off, and too large for tin(II)."}, "notes": ["The parameters are for atoms at rest. Velocities are for the γ ray of 23.87 keV. The splitting has the sign of eQVzz, for the excited level's tabulated quadrupole moment Q of −132 mb (Stone, IAEA, INDC(NDS)-0833, 2021). A site's number counts its element's sites in the structure's order.", "The isomer shift is against CaSnO₃ or SnO₂, from the density at the nucleus by a straight line that is fitted to the measured shifts of 27 sites. How well it ranks similar crystals hasn't been tested.", "Spin–orbit coupling is left out, which can move the gradients at and beside Sn. In our tests it moved some heavy elements' by next to nothing, and Bi's in Bi₂Se₃ by over half.", "The remaining notes are on the crystal's structure and ground state.", "r²SCAN puts grey tin, the reference for Sn, about 0.1 eV per atom too far below white tin, the metal (against the real difference in Mehl et al., arXiv:2010.07168). So a metal's formation energy can be about 0.1 eV too high for each Sn atom, as our fit to measured intermetallics also finds, with a wide scatter. That changes its energy above the hull only where elemental Sn is a competing phase."], "structure": {"cell": {"a": 9.311, "b": 10.719, "c": 6.183, "beta": 102.81}, "sites": [["Ca", "2a", 0, 0, 0], ["Mg", "2d", 0, 0.5, 0.5], ["Mg", "4g", 0, 0.3383, 0], ["Mg", "4h", 0, 0.1662, 0.5], ["Sn", "4i", 0.2541, 0, 0.7237], ["Sn", "8j", 0.2453, 0.3214, 0.7308]], "relaxed_in": "r²SCAN", "starting_structure": "a calculated one from the Alexandria database"}, "values": {"sites": {"Sn1": {"isomer_shift_mm_per_s": 2.35, "quadrupole_splitting_mm_per_s": 2.09, "Vzz_1e21_V_per_m2": -25.1, "asymmetry": 0.17, "Vzz_axis": "at 32° to its shortest bond (to Mg)"}, "Sn2": {"isomer_shift_mm_per_s": 2.36, "quadrupole_splitting_mm_per_s": 2.26, "Vzz_1e21_V_per_m2": -26.9, "asymmetry": 0.27, "Vzz_axis": "at 34° to its shortest bond (to Mg)"}}, "mean_isomer_shift_mm_per_s": 2.35}, "ground_state": {"method": "r²SCAN", "program": "dft", "energy_above_hull_meV_per_atom": 123, "magnetic_order": "none"}, "notes_on_the_results": {"notes": ["By Löwdin's projections, Sn1's valence shell holds 1.71 s and 3.33 p electrons, of which the p orbital along the axis of Vzz holds 1.45 electrons, and the two across it 0.94 each on average; Sn2's valence shell holds 1.71 s and 3.32 p electrons, of which the p orbital along the axis of Vzz holds 1.48 electrons, and the two across it 0.92 each on average. These counts move charge from anions to cations, so they compare only between sites with like neighbours, and to about 0.03 electron. In our tests such counts followed large changes of a gradient, but not always those of about 10%. In a few test crystals an s electron was worth about +3.6 mm/s of shift, and a p electron −0.4.", "The remaining notes are on the crystal's structure and ground state.", "Another structure of this formula, one from Alexandria in space group Immm, lies 6 meV per atom below the crystal."]}, "run_times": {"this_property": ["r²SCAN single point with electric field gradients, 2 runs (12 atoms): 27 s (648 k-points) and 29 s (288 k-points) on 16 vCPUs (Intel Xeon).", "r²SCAN single point (12 atoms, 288 k-points): 19 s on 16 vCPUs (Intel Xeon).", "Together these used 20 vCPU-minutes."]}}